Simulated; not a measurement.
{"formula": "HgWO3F2", "space_group": "P2_1/m", "property": "Bader charges", "method": {"name": "r²SCAN, with Bader's analysis of the density", "program": "our DFT code", "known_error": "In our tests on over 100 crystals, our DFT code's and VASP's mean charges of an element differed by 0.01 e in the median, and by about 0.3 e at most, in perchlorates, where our DFT code's match a calculation with all the electrons."}, "notes": ["Sites are numbered by element in the order of the structure's list, and are given only where an element's atoms differ by 0.05 e or more.", "A Bader charge is not an oxidation state: in a salt it's usually smaller, and in an alloy it also counts how the atoms share the space.", "Our own script averages the atoms' charges, and gives any maximum of the density on a bond between two like atoms of a non-metal or metalloid to those atoms.", "The values leave out spin–orbit coupling.", "The remaining notes are on the crystal's structure and ground state.", "In a wide-gap oxide of Ti, V, Nb, Ta, Mo or W, the gap in r²SCAN is typically 0 to 15% below the measured edge of absorption, by our tests.", "With spin–orbit coupling a gap in r²SCAN is usually too narrow, so it needn't be nearer the real one than the gap without."], "caution": "The crystal's structure or ground state is in some doubt; see the notes after the results.", "values": {"mean_charges_e": {"Hg": 1.31, "W": 3.22, "O": -1.03, "F": -0.73}, "charges_of_unlike_sites_e": {"O1": -1.1, "O2": -0.99}, "mean_basin_volumes_Å3": {"Hg": 19.9, "W": 8.8, "O": 16.3, "F": 14.5}}, "structure": {"cell": {"a": 3.825, "b": 10.562, "c": 5.589, "beta": 108.62}, "sites": [["Hg", "2a", 0, 0, 0], ["W", "2e", 0.3122, 0.25, 0.5089], ["O", "2e", 0.8007, 0.25, 0.5545], ["O", "4f", 0.1776, 0.1209, 0.2938], ["F", "4f", 0.4056, 0.1288, 0.7985]], "relaxed_in": "r²SCAN", "starting_structure": "a calculated one from the Open Quantum Materials Database"}, "ground_state": {"method": "r²SCAN", "program": "our DFT code", "energy_above_hull_meV_per_atom": 0, "magnetic_order": "none"}, "notes_on_the_results": {"notes": ["The remaining notes are on the crystal's structure and ground state.", "The crystal's relaxation moved far from the starting structure."]}, "run_times": {"this_property": ["Our DFT code, r²SCAN single point with Bader charges (14 atoms, 180 k-points): 37 s on 4 vCPUs (Intel Xeon)."]}}